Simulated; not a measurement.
{"formula": "PbC10N2H8Br2", "space_group": "C2/m", "property": "Seebeck coefficient against doping and temperature", "of": {"carriers": "holes"}, "method": {"name": "Boltzmann equation at a constant relaxation time, on r²SCAN's bands with spin–orbit coupling and without rVV10", "program": "The DFT code and BoltzTraP2 26.3.1", "known_error": "In our only tests with gaps over 1 eV in r²SCAN, on three oxides and TiCoSb, whose gaps reach 2.2 eV, it fell short of all 14 measured coefficients, typically by a third. Our checks add no k-points between the lines that a note describes, so a value can occasionally be off by several times what they show, above all where many bands cross near an edge, as in a supercell."}, "notes": ["Each mass is that of one parabolic band with as many holes and the same conductivity or Seebeck coefficient.", "The values without an axis are for grains of all orientations side by side. In so low a symmetry the axes are the conductivity's principal ones, which are found anew at each doping and temperature.", "While one sign of carrier conducts, the coefficient depends on how the relaxation time changes with energy, and not on its length. The second set of values has scattering in proportion to the density of states, which in doped crystals missed measurements by more, nearly always falling short, and sometimes had the wrong sign.", "The highest power factor is sought among the dopings of 10¹⁷ to 10²¹ per cm³ that give the coefficient the carriers' own sign, and leave the Fermi level within 0.5 eV of the gap.", "Doping only moves the Fermi level in the static crystal's bands, which is crude at 10²¹ per cm³. Phonon drag and polarons are left out, and whether the crystal can be so doped or so heated isn't calculated.", "The remaining notes are on the crystal's structure and ground state.", "Without spin–orbit coupling, the gap in r²SCAN+rVV10 of a halide of Tl or Pb is typically about 10% too narrow."], "structure": {"cell": {"a": 12.064, "b": 12.419, "c": 4.135, "beta": 97.69}, "sites": [["N", "4g", 0, 0.2146, 0], ["H", "8j", 0.1475, 0.2228, 0.8], ["H", "8j", 0.1551, 0.4202, 0.7921], ["Pb", "2a", 0, 0, 0], ["C", "4g", 0, 0.4405, 0], ["C", "8j", 0.0823, 0.2701, 0.8902], ["C", "8j", 0.0856, 0.3815, 0.8858], ["Br", "4i", 0.1825, 0, 0.5722]], "relaxed_in": "r²SCAN+rVV10", "starting_structure": "a measured one from the Crystallography Open Database"}, "values": {"net_doping_per_cm3": [1e+18, 1e+19, 1e+20, 1e+21], "seebeck_coefficient_microvolt_per_K": {"300 K": [688, 489, 293, 104], "600 K": [736, 538, 339, 136], "900 K": [753, 554, 355, 150]}, "seebeck_coefficient_with_scattering_by_density_of_states_microvolt_per_K": {"300 K": [645, 447, 254, 99], "600 K": [736, 538, 341, 155], "900 K": [772, 574, 376, 179]}, "seebeck_coefficient_by_axis_microvolt_per_K": {"best conducting": {"300 K": [690, 492, 295, 109], "600 K": [740, 541, 342, 140], "900 K": [754, 556, 356, 150]}, "second": {"300 K": [null, null, null, null], "600 K": [null, null, null, null], "900 K": [null, null, null, null]}, "third": {"300 K": [null, null, null, null], "600 K": [null, null, null, null], "900 K": [null, null, null, null]}}, "conductivity_over_relaxation_time_1e18_per_ohm_m_s": {"300 K": [null, null, null, null], "600 K": [null, null, null, 6.6], "900 K": [0.0062, 0.062, 0.61, 5.4]}, "conductivity_over_relaxation_time_by_axis_1e18_per_ohm_m_s": {"best conducting": {"300 K": [0.02, 0.2, 2.0, 17], "600 K": [0.015, 0.15, 1.5, 14], "900 K": [0.013, 0.13, 1.2, 11]}, "second": {"300 K": [null, null, null, null], "600 K": [null, null, null, null], "900 K": [null, null, null, null]}, "third": {"300 K": [null, null, null, null], "600 K": [null, null, null, null], "900 K": [null, null, null, null]}}, "fermi_level_below_the_valence_band_top_eV": {"300 K": [-0.15, -0.09, -0.03, 0.06], "600 K": [-0.35, -0.23, -0.11, 0.03], "900 K": [-0.56, -0.38, -0.2, 0.0]}, "conductivity_mass_in_electron_masses": {"300 K": [null, null, null, null], "600 K": [null, null, null, 4.3], "900 K": [4.6, 4.6, 4.6, 5.2]}, "seebeck_mass_in_electron_masses": {"300 K": [4.5, 4.5, 4.5, 3.8], "600 K": [3.3, 3.3, 3.2, 2.7], "900 K": [2.5, 2.5, 2.4, 2.0]}, "highest_power_factor_over_relaxation_time_1e10_W_per_m_K2_s": {"300 K": null, "600 K": null, "900 K": 13}, "doping_at_that_power_factor_per_cm3": {"300 K": null, "600 K": null, "900 K": 6e+20}, "seebeck_coefficient_at_that_power_factor_microvolt_per_K": {"300 K": null, "600 K": null, "900 K": 200}, "gap_of_these_bands_eV": 2.27}, "ground_state": {"method": "r²SCAN+rVV10", "program": "dft", "energy_above_hull_meV_per_atom": 192, "magnetic_order": "none"}, "notes_on_the_results": {"notes": ["The bands have a gap of 2.27 eV, against a gap of 2.31 eV without spin–orbit coupling.", "Within 0.3 eV of their top, the valence bands have maxima at a point near k = (0.75, 0, −0.15) (2 valleys). Here k is in the reciprocal axes of the conventional cell. Valleys with a barrier of under 15 meV between them count as one. Where two bands cross, the interpolation can make the crossing look like a valley.", "The sums count the calculated bands' states within 1.2 eV of the band edges, with BoltzTraP2's limit on the Fermi function's argument (fd._FD_XMAX) set to 60. For the second set, our script finds the mean squared velocity at each energy in bins of 0.005 meV, on up to eight randomly shifted k-meshes.", "BoltzTraP2 interpolated the bands from 2,674 k-points that symmetry leaves distinct, and misses further points near the edges by about 1 meV. The crystal's lattice planes lie up to 8.6 Å apart, so each k-point near a band edge was put on a line of 16 across the zone, at right angles to those planes. As a check, the sums were repeated with lines of half as many, with other random shifts. That changes the given tables of Seebeck coefficients and conductivities by 5% or less, with a coefficient's size taken as at least 86 μV/K and at most 500. Any that it changes by over 5%, or doesn't give, is null, as is an axis's coefficient wherever its conductivity is. So is any mass or power factor that rests on one, or itself changes by over 10%, or whose best doping isn't settled."]}, "run_times": {"this_property": ["r²SCAN single point (23 atoms, 40 k-points): 11 s on 4 vCPUs (AMD EPYC).", "r²SCAN single point (23 atoms, 135 k-points): 8 s on 16 vCPUs (AMD EPYC).", "r²SCAN single point with band energies, 3 runs (23 atoms, 40 k-points): from 7 s (bands at 40 k-points) to 12 s (bands at 34 k-points) on 16 vCPUs (AMD EPYC), summing to 27 s.", "r²SCAN+SOC single point with band energies, 2 runs (23 atoms, 40 k-points): 16 s (bands at 42 k-points) and 35 s (bands at 215 k-points) on 16 vCPUs (AMD EPYC).", "r²SCAN+SOC single point with band energies, 10 runs (23 atoms, 40 k-points): from 44 s (bands at 246 k-points) to 2.3 min (bands at 247 k-points) on 16 vCPUs (Intel Xeon), summing to 15 min.", "BoltzTraP2, band interpolation and Boltzmann transport, 2 runs (23 atoms, 5 bands): 22 s (1,294 irreducible k-points) and 68 s (2,674 irreducible k-points) on 4 vCPUs (Intel Xeon).", "BoltzTraP2, band interpolation and search for valleys (23 atoms, 5 bands, 217 irreducible k-points): 2 s on 4 vCPUs (Intel Xeon).", "Together these used 4.5 vCPU-hours."]}}